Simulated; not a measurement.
{"formula": "NaLuRuH6", "space_group": "F-43m", "property": "orbital make-up of the electronic states", "method": {"name": "r²SCAN, with Löwdin's projections of the states", "program": "our DFT code", "known_error": "In our tests on 61 crystals, our DFT code and VASP agreed within 0.05 eV on a centre and 1 point on a share nine times in ten, but another choice of orbitals often changes a share by 10 to 60% of itself, and typically moves a centre by 0.1 eV, or by 0.3 for an early metal's d and 0.7 for a metal's p."}, "notes": ["Our DFT code projects the states on free atoms' orbitals, made orthogonal by Löwdin's method, and our own script averages over energy, so counts and shares are approximate.", "A shell's centre is the mean energy of the middle 80% of its filled states, over all its element's atoms, and its marks are the means around their 10% and 90% points. Its count includes its share of the bonds, so a formally empty shell has one too.", "Energies are from the valence-band top, and states are counted down to −12 eV, or −17 for Lu 5d. A shell may have gaps between its marks, so its centre is a mean and needn't be a level. Weight in a distant band can pull a mark far out, and the centre too.", "The shares of the highest filled and the lowest empty state are means over any states that are degenerate with them. Those within 0.3 eV can differ, since a flatter band nearby can outweigh that state.", "The rest of the states lies in shells that aren't named, such as most elements' outer s, or in no orbital, as between the atoms. Most metals' empty p shells aren't projected on, so their neighbours' counts and shares take in part of that weight.", "The d shell of Lu is wide enough to take in part of the neighbours' states, so its weight in the filled states can be too high.", "r²SCAN puts Lu's filled 4f levels too high, so their centre is too shallow.", "These states are calculated without spin–orbit coupling, which would split Lu 4f.", "The remaining notes are on the crystal's structure and ground state.", "The gap in r²SCAN is typically 20 to 30% too narrow, by our tests."], "values": {"filled_shells": {"Lu 5d": {"electrons_per_atom": 1.8, "centre_eV": -2.12, "lower_mark_eV": -4.6, "upper_mark_eV": -0.2}, "Lu 4f": {"electrons_per_atom": 14.0, "centre_eV": -3.35, "lower_mark_eV": -3.5, "upper_mark_eV": -3.2}, "Ru 4d": {"electrons_per_atom": 7.5, "centre_eV": -1.01, "lower_mark_eV": -4.1, "upper_mark_eV": 0.0}, "H 1s": {"electrons_per_atom": 1.2, "centre_eV": -2.85, "lower_mark_eV": -5.2, "upper_mark_eV": -1.0}}, "shares_within_0.3_eV_of_the_valence_band_top_percent": {"Ru 4d": 89, "Lu 5d": 6, "H 1s": 3, "the rest": 2}, "shares_within_0.3_eV_of_the_conduction_band_bottom_percent": {"Ru 4d": 47, "Lu 5d": 31, "H 1s": 17, "the rest": 5}, "shares_of_the_highest_filled_state_percent": {"Ru 4d": 92, "Lu 5d": 6, "H 1s": 1, "the rest": 1}, "shares_of_the_lowest_empty_state_percent": {"Ru 4d": 50, "Lu 5d": 30, "H 1s": 16, "the rest": 4}}, "structure": {"cell": {"a": 6.884}, "sites": [["Na", "4a", 0, 0, 0], ["Lu", "4b", 0.5, 0.5, 0.5], ["Ru", "4c", 0.25, 0.25, 0.25], ["H", "24g", 0.0042, 0.25, 0.25]], "relaxed_in": "r²SCAN", "starting_structure": "a calculated one, made by putting other elements into a structure from the Materials Project or the Crystallography Open Database and relaxing it with the learned potential PET-OMat"}, "ground_state": {"method": "r²SCAN", "program": "our DFT code", "energy_above_hull_meV_per_atom": 0, "magnetic_order": "none"}, "run_times": {"this_property": ["Our DFT code, r²SCAN single point with density of states (9 atoms, 7×7×7 k-mesh, 14×14×14 k-mesh for the density of states): 30 s on 4 vCPUs (Intel Xeon)."]}}